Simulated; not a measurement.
{"series": "Ru adatoms on metals' fcc (110) faces", "what_changes": "the substrate's metal", "about": "These values are gathered from the members' own records, and the series may have further members that aren't given here. A pair of members is compared in the methods that have both. The methods disagree on it if two put it in opposite orders, each by more than any stated margin, and it's otherwise too close to tell if one is within that margin. Signs are counted likewise. A percentage is null where the mean size is within the margin. Agreement between methods doesn't show that they're right.", "quantities": [{"quantity": "barrier for hopping, in the easiest direction, in eV", "methods_and_checks": ["Plane-wave PAW in the DFT code. Sites and paths were searched on a learned potential that was corrected to each member's first method, and were converged in every semilocal one, while any hybrid's values are single points. A barrier for hopping is the highest saddle on the lowest route that was found from the adatom's lowest site to a copy of it, less that site's energy. On flat faces, mostly of metals, r²SCAN+rVV10's barriers have a median error of 26% against 87 measurements, which misses our mark of 20%."], "members": [{"member": "Cu(110)", "note": "Its own record lists a doubt, and the adatom is only metastable on the surface. A rearranged structure has an adsorption energy of -4.63 eV in r²SCAN+rVV10.", "r²SCAN+rVV10": 0.495, "PBEsol": 0.437, "RPBE": 0.397}, {"member": "Rh(110)", "note": "Its own record lists a doubt.", "PBEsol": 0.539, "r²SCAN+rVV10": 0.642, "RPBE": 0.505}, {"member": "Ag(110)", "note": "Its own record lists a doubt, and the adatom is only metastable on the surface. A rearranged structure has an adsorption energy of -3.81 eV in r²SCAN+rVV10.", "r²SCAN+rVV10": 0.444, "PBEsol": 0.471, "RPBE": 0.39}, {"member": "Ir(110)", "note": "Its own record lists a doubt.", "PBEsol": 0.798, "r²SCAN+rVV10": 0.919, "RPBE": 0.735}], "agreement": {"margin": 0.02, "all methods": {"on_each_member's_sign": {"agree": 4, "disagree": 0}, "on_each_pair's_order": {"agree": 5, "disagree": 1}}, "PBEsol against r²SCAN+rVV10": {"on_each_member's_sign": {"agree": 4, "disagree": 0}, "on_each_pair's_order": {"agree": 5, "disagree": 1}, "mean_difference": -0.0638, "mean_absolute_difference_as_percent_of_the_mean_size": 12.4, "mean_absolute_difference_in_changes_between_members_as_percent_of_their_mean_size": 31.1}, "RPBE against r²SCAN+rVV10": {"on_each_member's_sign": {"agree": 4, "disagree": 0}, "on_each_pair's_order": {"agree": 5, "disagree": 0, "too_close_to_tell": 1}, "mean_difference": -0.118, "mean_absolute_difference_as_percent_of_the_mean_size": 18.9, "mean_absolute_difference_in_changes_between_members_as_percent_of_their_mean_size": 27.3}}}, {"quantity": "barrier for hopping, in any other direction, in eV", "methods_and_checks": ["Plane-wave PAW in the DFT code. Sites and paths were searched on a learned potential that was corrected to each member's first method, and were converged in every semilocal one, while any hybrid's values are single points. A barrier for hopping is the highest saddle on the lowest route that was found from the adatom's lowest site to a copy of it, less that site's energy. On flat faces, mostly of metals, r²SCAN+rVV10's barriers have a median error of 26% against 87 measurements, which misses our mark of 20%."], "members": [{"member": "Cu(110)", "note": "Its own record lists a doubt, and the adatom is only metastable on the surface. A rearranged structure has an adsorption energy of -4.63 eV in r²SCAN+rVV10.", "r²SCAN+rVV10": 1.907, "PBEsol": 2.206, "RPBE": 1.752}, {"member": "Rh(110)", "note": "Its own record lists a doubt.", "PBEsol": 1.778, "r²SCAN+rVV10": 1.672, "RPBE": 1.41}, {"member": "Ag(110)", "note": "Its own record lists a doubt, and the adatom is only metastable on the surface. A rearranged structure has an adsorption energy of -3.81 eV in r²SCAN+rVV10.", "r²SCAN+rVV10": 1.634, "PBEsol": 1.934, "RPBE": 1.426}, {"member": "Ir(110)", "note": "Its own record lists a doubt.", "PBEsol": 1.7, "r²SCAN+rVV10": 1.644, "RPBE": 1.376}], "agreement": {"margin": 0.02, "all methods": {"on_each_member's_sign": {"agree": 4, "disagree": 0}, "on_each_pair's_order": {"agree": 4, "disagree": 1, "too_close_to_tell": 1}}, "PBEsol against r²SCAN+rVV10": {"on_each_member's_sign": {"agree": 4, "disagree": 0}, "on_each_pair's_order": {"agree": 4, "disagree": 1, "too_close_to_tell": 1}, "mean_difference": 0.19, "mean_absolute_difference_as_percent_of_the_mean_size": 11.1, "mean_absolute_difference_in_changes_between_members_as_percent_of_their_mean_size": 109.2}, "RPBE against r²SCAN+rVV10": {"on_each_member's_sign": {"agree": 4, "disagree": 0}, "on_each_pair's_order": {"agree": 4, "disagree": 0, "too_close_to_tell": 2}, "mean_difference": -0.223, "mean_absolute_difference_as_percent_of_the_mean_size": 13.0, "mean_absolute_difference_in_changes_between_members_as_percent_of_their_mean_size": 46.4}}}, {"quantity": "barrier for exchange with a surface atom, in eV", "methods_and_checks": ["Plane-wave PAW in the DFT code. Sites and paths were searched on a learned potential that was corrected to each member's first method, and were converged in every semilocal one, while any hybrid's values are single points. In an exchange the adatom takes a surface atom's place, and that atom becomes the adatom. On flat faces, mostly of metals, r²SCAN+rVV10's barriers have a median error of 26% against 87 measurements, which misses our mark of 20%."], "members": [{"member": "Cu(110)", "note": "Its own record lists a doubt, and the adatom is only metastable on the surface. A rearranged structure has an adsorption energy of -4.63 eV in r²SCAN+rVV10.", "r²SCAN+rVV10": 0.409, "PBEsol": 0.333, "RPBE": 0.301}, {"member": "Rh(110)", "note": "Its own record lists a doubt.", "PBEsol": 0.709, "r²SCAN+rVV10": 0.763, "RPBE": 0.644}, {"member": "Ag(110)", "note": "Its own record lists a doubt, and the adatom is only metastable on the surface. A rearranged structure has an adsorption energy of -3.81 eV in r²SCAN+rVV10.", "r²SCAN+rVV10": 0.334, "PBEsol": 0.331, "RPBE": 0.248}, {"member": "Ir(110)", "note": "Its own record lists a doubt.", "PBEsol": 1.1, "r²SCAN+rVV10": 1.128, "RPBE": 0.971}], "agreement": {"margin": 0.02, "all methods": {"on_each_member's_sign": {"agree": 4, "disagree": 0}, "on_each_pair's_order": {"agree": 5, "disagree": 0, "too_close_to_tell": 1}}, "PBEsol against r²SCAN+rVV10": {"on_each_member's_sign": {"agree": 4, "disagree": 0}, "on_each_pair's_order": {"agree": 5, "disagree": 0, "too_close_to_tell": 1}, "mean_difference": -0.0402, "mean_absolute_difference_as_percent_of_the_mean_size": 6.1, "mean_absolute_difference_in_changes_between_members_as_percent_of_their_mean_size": 9.0}, "RPBE against r²SCAN+rVV10": {"on_each_member's_sign": {"agree": 4, "disagree": 0}, "on_each_pair's_order": {"agree": 6, "disagree": 0}, "mean_difference": -0.117, "mean_absolute_difference_as_percent_of_the_mean_size": 17.8, "mean_absolute_difference_in_changes_between_members_as_percent_of_their_mean_size": 8.2}}}, {"quantity": "adsorption energy, in eV", "methods_and_checks": ["Plane-wave PAW in the DFT code. Sites and paths were searched on a learned potential that was corrected to each member's first method, and were converged in every semilocal one, while any hybrid's values are single points. An adsorption energy is from the clean slab and the free atom, and is negative where the atom binds. Against 26 measured adsorption energies of metal atoms, nearly all on metals, r²SCAN+rVV10's median error is 26% (0.53 eV; always guessing the measured median gives 15%), and it binds too strongly in 21. That misses our mark of 10%."], "members": [{"member": "Cu(110)", "note": "Its own record lists a doubt, and the adatom is only metastable on the surface. A rearranged structure has an adsorption energy of -4.63 eV in r²SCAN+rVV10.", "r²SCAN+rVV10": -4.434, "PBEsol": -5.108, "RPBE": -3.686}, {"member": "Rh(110)", "note": "Its own record lists a doubt.", "PBEsol": -6.42, "r²SCAN+rVV10": -5.54, "RPBE": -4.821}, {"member": "Ag(110)", "note": "Its own record lists a doubt, and the adatom is only metastable on the surface. A rearranged structure has an adsorption energy of -3.81 eV in r²SCAN+rVV10.", "r²SCAN+rVV10": -3.567, "PBEsol": -4.126, "RPBE": -2.76}, {"member": "Ir(110)", "note": "Its own record lists a doubt.", "PBEsol": -6.965, "r²SCAN+rVV10": -6.147, "RPBE": -5.361}], "agreement": {"margin": 0.02, "all methods": {"on_each_member's_sign": {"agree": 4, "disagree": 0}, "on_each_pair's_order": {"agree": 6, "disagree": 0}}, "PBEsol against r²SCAN+rVV10": {"on_each_member's_sign": {"agree": 4, "disagree": 0}, "on_each_pair's_order": {"agree": 6, "disagree": 0}, "mean_difference": -0.733, "mean_absolute_difference_as_percent_of_the_mean_size": 14.9, "mean_absolute_difference_in_changes_between_members_as_percent_of_their_mean_size": 12.5}, "RPBE against r²SCAN+rVV10": {"on_each_member's_sign": {"agree": 4, "disagree": 0}, "on_each_pair's_order": {"agree": 6, "disagree": 0}, "mean_difference": 0.765, "mean_absolute_difference_as_percent_of_the_mean_size": 15.5, "mean_absolute_difference_in_changes_between_members_as_percent_of_their_mean_size": 3.4}}}]}